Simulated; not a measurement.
{"formula": "Zn2TeSe", "space_group": "I-42d", "property": "point defect", "of": {"defect": "Te on Zn's site"}, "method": {"name": "r²SCAN+rVV10 supercell at one k-point, searched from several starting structures in PBEsol, corrected for its size, and set against HSE06's band edges", "program": "VASP 6.6.1, with our DFT code for the band edges and the permittivity, and pydefect 0.10.1 for the correction", "known_error": "This sort of defect wasn't checked systematically, but donors' levels deeper than 0.1 eV were 0.4 eV from measured ones on average, and anion vacancies' 0.6 eV; formation energies were 0.5 eV off for Schottky and Frenkel pairs, nearly all in halides, and a like calculation of neutral oxygen vacancies was 0.8 eV off."}, "notes": ["Charges from +4 to −2 were calculated, in a supercell of 48 atoms whose images lie 11.0 Å apart. There, at one mean-value k-point, away from Γ, VASP relaxed 25 defect structures with PBEsol, and then, with r²SCAN+rVV10, the best at each charge that the defect held. A relaxation stops, often at its first step in the second functional, once it is predicted to gain under 4 meV more in the first or 8 meV in the second, and that gain is counted. One that runs out of steps may have up to 50 meV left. The size correction (after Kumagai and Oba) uses a static permittivity of 10.0.", "The remaining notes are on the crystal's structure and ground state.", "The gap in r²SCAN+rVV10 is typically 20 to 30% too narrow, by our tests.", "With spin–orbit coupling a gap in r²SCAN+rVV10 is usually too narrow, so it needn't be nearer the real one than the gap without."], "caution": "Some of these results are doubtful; see the notes after them.", "values": {"host_band_gap_eV": 2.28, "stable_charges": [2, 1, 0, -1, -2], "transition_levels": [{"charges": "+2/+1", "above_valence_band_eV": 0.21, "below_conduction_band_eV": 2.07}, {"charges": "+1/0", "above_valence_band_eV": 0.75, "below_conduction_band_eV": 1.53}, {"charges": "0/-1", "above_valence_band_eV": 1.52, "below_conduction_band_eV": 0.76}, {"charges": "-1/-2", "above_valence_band_eV": 1.79, "below_conduction_band_eV": 0.49}], "formation_energy_with_fermi_level_at_valence_band_top_eV": {"+2": 1.2, "+1": 1.41, "0": 2.17, "-1": 3.69, "-2": 5.48}, "formation_energy_with_fermi_level_in_mid_gap_eV": 2.17, "growth_for_these_energies": {"favours_the_defect": "most", "chemical_potentials_from_elements_at_0_K_eV": {"Te": 0.0, "Zn": -1.07}, "in_equilibrium_with": ["the phases into which the crystal would decompose, in its place", "elemental Te", "solid ZnTe from the Materials Project"]}, "opposite_growth": {"chemical_potentials_from_elements_at_0_K_eV": {"Te": -1.07, "Zn": 0.0}, "in_equilibrium_with": ["the phases into which the crystal would decompose, in its place", "elemental Zn", "solid ZnTe from the Materials Project"], "adds_to_formation_energy_eV": 2.14}, "unpaired_electrons": {"+2": 0, "+1": 1, "0": 0, "-1": 1, "-2": 0}, "capture_of_a_carrier": {"charge_before": -1, "captures": "hole", "zero_phonon_line_eV": 1.52, "relaxation_energy_eV": 0.71, "mean_phonon_energy_meV": 12, "huang_rhys_factor": 60.2, "classical_barrier_to_nonradiative_capture_eV": 0.23, "emission_peak_if_radiative_eV": 0.81, "emission_width_at_300_K_eV": 0.45}}, "structure": {"cell": {"a": 5.861, "c": 11.712}, "sites": [["Zn", "8d", 0.274, 0.25, 0.125], ["Te", "4a", 0, 0, 0], ["Se", "4b", 0, 0, 0.5]], "relaxed_in": "r²SCAN+rVV10", "starting_structure": "a calculated one from the Alexandria database"}, "ground_state": {"method": "r²SCAN+rVV10", "program": "our DFT code", "energy_above_hull_meV_per_atom": 14, "magnetic_order": "none"}, "notes_on_the_results": {"notes": ["Aligned by the mean electrostatic potential, HSE06's valence-band top lies 0.28 eV below r²SCAN+rVV10's, and its conduction-band bottom 0.24 eV above r²SCAN+rVV10's, whose gap is 1.77 eV with the supercell's settings. These values leave out spin–orbit coupling, which narrows the ground state's gap by 0.19 eV. Unless it is said below, a deep level stays put while those edges move, so its depth changes by that edge's shift.", "At a charge of +2, it has 2 Se at 2.76 to 2.80 Å and 2 Te at 2.87 Å, where Zn had 2 Se at 2.46 Å and 2 Te at 2.62 Å. At a charge of +1, with one unpaired electron and 83% of the atoms' spin on two Te, it has 2 Se at 2.74 Å and 2 Te at 2.87 to 3.28 Å, where Zn had 2 Se at 2.46 Å and 2 Te at 2.62 Å, and lies 0.7 Å off the site. At a charge of 0, it has 1 Se at 2.78 Å, 2 Te at 2.84 Å and 1 Zn at 3.34 Å, where Zn had 2 Se at 2.46 Å and 2 Te at 2.62 Å (of which 1 Se is now 3.46 Å away), and lies 1.0 Å off the site. At a charge of −1, with one unpaired electron and 76% of the atoms' spin on two Te, it has 1 Se at 2.68 Å, 1 Zn at 2.76 Å and 2 Te at 2.91 to 3.26 Å, where Zn had 2 Se at 2.46 Å and 2 Te at 2.62 Å (of which 1 Se is now 3.53 Å away), and lies 1.3 Å off the site, and one Se atom has moved 1.1 Å away from the defect's site. At a charge of −2, it has 2 Zn at 2.60 to 2.72 Å, 1 Se at 2.62 Å and 1 Te at 3.05 Å, where Zn had 2 Se at 2.46 Å and 2 Te at 2.62 Å (of which 1 Te is now 3.56 Å away and 1 Se is now 3.62 Å away), and lies 1.6 Å off the site, and one Se atom has moved 1.5 Å away from the defect's site, and one Se and one Te have formed a bond of 3.08 Å.", "These energies put the crystal 14 meV per atom above its competing phases of other formulas, which is within the functional's error, so it is taken as level with them, which narrows the chemical potentials' range or fixes them.", "At a charge of −1 the defect can capture a hole from the valence-band top, which frees 1.52 eV. The atoms then move, by 10.9 amu^½ Å in mass-weighted distance, and give 0.71 eV to phonons, so the emission peaks at 0.81 eV. Of that relaxation, 0.07 eV is the correction for the cell's size, mostly for the ions' polarisation beyond it. The motion and its forces are only those within the cell. By the forces that set off that motion, the phonons' mean energy is 12 meV, and so the Huang–Rhys factor is 60. That makes the band 0.21 eV wide at half its height in the cold, and 0.45 eV at 300 K. The two states' parabolas cross 0.23 eV up, which is the classical barrier to capture without light. Any error in HSE06's gap passes into these energies. Stiff modes rule the phonons' mean energy, so the Huang–Rhys factor is a lower bound. In our tests in GaN, this method's emission peaks were 0.15 to 0.9 eV too low.", "That near the valence-band top, and at so high a charge, (+2/+1) may not lie in the gap at all, given the error of the correction for the cell's size.", "The level (+2/+1) lies inside r²SCAN's own valence band, and would leave the gap if it moved with that edge to HSE06's. Only the nearest neighbours are listed, so longer bonds may be left out.", "The remaining notes are on the crystal's structure and ground state.", "An estimate puts this formula's other structure higher. It rests on a stored DFT result in our DFT code's r²SCAN, shifted by a fit to the scale of our DFT code's r²SCAN+rVV10. Only the shift depends on a structure that a learned potential relaxed."]}, "run_times": {"this_property": ["Our DFT code, r²SCAN single point, 2 runs (8 atoms): 8 s (75 k-points) and 12 s (200 k-points) on 4 vCPUs (AMD EPYC).", "Our DFT code, r²SCAN single point with band energies, 3 runs (8 atoms): from 9 s (75 k-points, bands at 13 k-points) to 35 s (75 k-points, bands at 49 k-points) on 4 vCPUs, summing to 61 s.", "Our DFT code, HSE06 single point with band energies (8 atoms, 75 k-points, bands at 1 k-point): 37 s on 16 vCPUs (AMD EPYC).", "Our DFT code, r²SCAN DFPT Γ-point phonons, permittivity and Born charges with their ground state (8 atoms, 75 k-points, 7×7×7 k-mesh for the density and further k-points of its own for the field's response): 44 s on 16 vCPUs (AMD EPYC).", "pydefect, finite-size charge corrections, 25 runs: 2 to 4 s each on 4 vCPUs, summing to 58 s.", "Its runs, timed or not, include those on the perfect crystal, and any on an element, but not those behind its hull of competing phases."]}}